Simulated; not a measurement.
{"formula": "MnNbO3", "space_group": "P-1", "property": "band gap", "method": {"name": "HSE06, without phonons or spin–orbit coupling", "program": "dft", "known_error": "In our tests on 44 magnetic insulators of 3d metals, HSE06 missed the measured gap, mostly an edge of absorption, by 0.7 eV on average, and was usually too wide."}, "notes": ["Coordinates of k are in the reciprocal axes of the conventional cell.", "The remaining notes are on the crystal's structure and ground state.", "r²SCAN+U can choose the wrong magnetic order, or give one to a crystal that really has none."], "structure": {"cell": {"a": 5.137, "b": 5.236, "c": 5.702, "alpha": 66.43, "beta": 64.26, "gamma": 61.34}, "sites": [["Mn", "2i", 0.1391, 0.1501, 0.0726], ["Nb", "2i", 0.3667, 0.3608, 0.4639], ["O", "2i", 0.0463, 0.4727, 0.2626], ["O", "2i", 0.2795, 0.9327, 0.7204], ["O", "2i", 0.4455, 0.7447, 0.2351]], "relaxed_in": "r²SCAN+U (U = 1.7 eV on Mn)", "starting_structure": "a calculated one from the Open Quantum Materials Database"}, "values": {"band_gap_eV": 1.67, "gap_type": "indirect", "valence_top_at": "zone-boundary point k = (0, 0, 0.5)", "conduction_bottom_at": "zone-boundary point k = (0, 0.5, 0.5)", "least_direct_gap_eV": 1.84, "least_direct_gap_at": "zone-boundary point k = (0, 0.5, 0)", "sizes_of_the_largest_moments_within_atomic_spheres_μB": {"Mn": 4.15}}, "ground_state": {"method": "r²SCAN+U", "program": "dft", "energy_above_hull_meV_per_atom": 43, "band_gap_eV": 0.82, "magnetic_order": "antiferromagnetic"}, "notes_on_the_results": {"notes": ["The remaining notes are on the crystal's structure and ground state.", "The crystal's relaxation began in space group R-3 with 10 atoms in the primitive cell, and didn't keep that symmetry."]}, "run_times": {"this_property": ["HSE06 single point with band energies (10 atoms, 4×4×4 k-mesh, bands at 1 k-point, spin-polarised): 43 s on 16 vCPUs (AMD EPYC)."]}}